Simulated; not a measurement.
{"formula": "Mg14ZnIn", "space_group": "P4/mmm", "property": "electron–phonon coupling and superconductivity", "method": {"name": "Harmonic phonons and their coupling to the electrons by linear response in r²SCAN, without spin–orbit coupling, and then the isotropic Eliashberg equations, with an assumed μ* of 0.13, the conventional value (arXiv:cond-mat/9604124), which we take at the phonons' root mean square energy", "program": "dft", "known_error": "In our tests on 39 superconductors it gave 0.3 to 5.5 times the measured transition temperature, and typically 1.3 times, on 20 its λ was typically 1.5 times the value inferred from experiment, and a few metals that hardly superconduct, or don't, got transitions of up to 12 K."}, "notes": ["The mesh of phonons stands for a supercell 13 Å wide. The electrons' smearing of 0.4 eV, with which the phonons were calculated, can hide a weak charge-density wave. For the sums over the Fermi surface, the phonons and their coupling were interpolated onto a much denser mesh.", "With an eighth of the points on the mesh for the Fermi surface, λ comes out within 1%. The full mesh's density of states is within 3% of the converged one. The phonons' own mesh wasn't refined. At q = (0, 0, 0.5), q = (0.5, 0, 0) and q = (0.5, 0.5, 0.5) in the reciprocal axes of the cell that is given, where a distortion would double the primitive cell, the phonons are merely interpolated, so an instability there could be missed.", "A transition temperature of zero means that none was found down to 0.1 K."], "structure": {"cell": {"a": 6.293, "c": 8.851}, "sites": [["Mg", "1a", 0, 0, 0], ["Mg", "1c", 0.5, 0.5, 0], ["Mg", "2e", 0, 0.5, 0.5], ["Mg", "2f", 0, 0.5, 0], ["Mg", "8r", 0.246, 0.246, 0.2584], ["Zn", "1b", 0, 0, 0.5], ["In", "1d", 0.5, 0.5, 0.5]], "relaxed_in": "r²SCAN", "starting_structure": "a calculated one from the Alexandria database"}, "values": {"electron_phonon_coupling_lambda": 0.33, "lambda_by_the_element_that_moves": {"Mg": 0.25, "Zn": 0.04, "In": 0.04}, "three_lowest_branches_share_of_lambda_percent": 19, "most_strongly_coupled_share_of_the_zone_that_gives_half_of_lambda_percent": 48, "superconducting_temperature_K": 0.0, "superconducting_temperature_at_other_mu_star_K": {"0.10": 0.16, "0.16": 0}, "superconducting_temperature_anisotropic_K": 0.0, "sommerfeld_coefficient_with_phonon_enhancement_mJ_per_K2_per_mol_of_formula_units": 19, "states_of_both_spins_at_fermi_level_per_eV_per_atom": 0.39, "plasma_energy_eV": 7.3, "root_mean_square_fermi_speed_1e6_m_per_s": 1.06, "coupling_weighted_logarithmic_mean_phonon_energy_meV": 16, "coupling_weighted_root_mean_square_phonon_energy_meV": 20, "lambda_times_mean_square_phonon_energy_meV2": 140, "phonon_energy_below_which_half_of_lambda_lies_meV": 18, "highest_phonon_energy_meV": 35}, "ground_state": {"method": "r²SCAN", "program": "dft", "energy_above_hull_meV_per_atom": 29, "magnetic_order": "none"}, "run_times": {"this_property": ["r²SCAN single point, 2 runs (16 atoms): 5 s (36 k-points) and 15 s (256 k-points) on 4 vCPUs (AMD EPYC).", "r²SCAN relaxation (16 atoms, 108 k-points, 2 steps): 4 s on 16 vCPUs (AMD EPYC).", "r²SCAN DFPT electron–phonon coupling with its ground state, Boltzmann resistivity and Eliashberg equations (16 atoms, 108 k-points, 4-point q-mesh, 2,048-point fine k- and q-mesh): 62 min on 60 vCPUs (Intel Xeon).", "Together these used 62 vCPU-hours."]}}